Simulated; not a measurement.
{"material": "RuAl on Ge(110)", "family": "metallic compounds on silicon and germanium", "design": {"semiconductor": "Ge", "face": "(110)", "contact": "RuAl"}, "name": "RuAl on Ge(110)", "semiconductor": "Ge", "semiconductor_face": "(110)", "contact": "RuAl", "contact_structure": "CsCl type", "contact_space_group": "Pm-3m", "spin": "none, so any magnetic order is left out", "terminating_element": null, "segregated_element": null, "method": "Periodic cells of alternating semiconductor and contact, each with two interfaces and its own orientation of the contact, which takes the strain. The learned potential PET-MAD chose each cell's endings and arrangement. Our DFT code then relaxed all but the semiconductor's middle in r²SCAN (PAW, 480 eV). A barrier joins r²SCAN's Fermi level to the bulk's HSE06 band edges through the electrostatic potential in that middle, with spin–orbit coupling in the valence edge. It and the interface energy are means of the cell's two interfaces. The interface energy is against the bulk semiconductor and the strained contact, whose strain energy is the learned potential's, at the chemical potentials given, which are in the middle of any range that is left free, and against the pure element for any added atoms. That with no reservoir has each cell at the potentials that favour it least, of those that the two crystals allow. A relaxation has settled once its forces are under 0.12 eV/Å and the next step promises under 0.03 eV, or once they are under 0.35 eV/Å and two steps have gained under 0.03 eV.", "check_against_measurements": {"summary": "This method failed its comparison with measurements on such contacts. Against published barriers of 12 compound contacts on Si and Ge, half of them sputtered nitrides and most with one reading, it was 0.30 eV off (root mean square). The difference between two contacts was 0.36 eV off, which is worse than the 0.26 eV of predicting none, and had the right sign in only 7 of 18 pairs that differ by 0.2 eV or more. Three of the nitrides, including the worst miss, had an amorphous layer at the interface, which the calculation lacks, but it fails without them too. SiGe and interface energies are unchecked. So these values are this method's, and aren't known to be a real contact's.", "properties": {}}, "known_limit": "In the comparison with measurements, six of the seven contacts on Ge whose electron barriers were calculated under 0.35 eV measure 0.49 to 0.60 eV. So a low calculated electron barrier on Ge, or a high one for holes, is probably not a real contact's.", "notes": ["with one cell, the barrier is that of the arrangement found, and another search could give a different one", "every interface is clean and at 0 K; the search lets the outer 3 to 4 Å of each crystal mix, which for a reactive metal can take up most or all of the contact, as that may be only 11 Å thick", "the search is short and can miss the lowest arrangement, and the barriers have no image lowering or band bending", "the k-mesh is shifted to leave out the zone's centre, so states at a band's very edge aren't sampled; a negative barrier means that the Fermi level lies in the band, and its size is rough", "VASP supplied the band edges' small steps from the k-mesh to the true extrema, and the spin–orbit shift"], "caution": "Some of these results are doubtful; see the notes after them.", "electron_barrier_eV": 0.6, "hole_barrier_eV": 0.05, "hse06_band_gap_eV": 0.65, "interface_energy_J_per_m2": 0.84, "interface_energy_with_no_reservoir_J_per_m2": 1.26, "values_are": "means over the cells", "cells_without_a_result": 0, "barrier_standard_error_eV": 0.14, "barrier_standard_error_is": "from the 0.14 eV by which such a contact's cells usually scatter", "chemical_potentials_against_the_elements_eV": {"Ge": 0.0, "Ru": -0.71, "Al": -0.71}, "cells": [{"contact_face": "(100)", "contact_strains_percent": [0.9, -4.8], "area_angstrom2": 68.3, "formula": "Al35Ge79Ru40", "electron_barrier_eV": 0.6, "hole_barrier_eV": 0.05, "interface_energy_J_per_m2": 0.84, "rough_electron_barriers_at_the_semiconductors_upper_and_lower_faces_from_the_field_in_its_middle_eV": [0.67, 0.53], "k_mesh": [6, 2, 1], "largest_force_eV_per_angstrom": 0.087, "relaxation_settled": true, "thickest_mixed_layer_angstrom": 0.2, "contact_atoms": 75, "contact_atoms_over_3.6_angstrom_from_the_semiconductors": 43, "structure_from_the_learned_potential": {"lattice_angstrom": [[0.0, 5.676, 0.0], [-12.04, 0.0, 0.0], [-1.79, -0.059, 39.933]], "species": ["Ru", "Ru", "Ru", "Ru", "Ru", "Ru", "Ru", "Ru", "Al", "Al", "Al", "Al", "Al", "Al", "Al", "Al", "Ru", "Ru", "Ru", "Ru", "Ru", "Ru", "Ru", "Ru", "Al", "Ge", "Ge", "Ge", "Ge", "Ge", "Ge", "Ge", "Ge", "Ge", "Ge", "Ge", "Ge", "Ge", "Ge", "Ge", "Ge", "Ge", "Ge", "Ge", "Ge", "Ge", "Ge", "Ge", "Ge", "Ge", "Ge", "Ge", "Ge", "Ge", "Ge", "Ge", "Ge", "Ge", "Ge", "Ge", "Ge", "Ge", "Ge", "Ge", "Ge", "Ge", "Ge", "Ge", "Ge", "Ge", "Ge", "Ge", "Ge", "Ge", "Ge", "Ge", "Ge", "Ge", "Ge", "Ge", "Ge", "Ge", "Ge", "Ge", "Ge", "Ge", "Ge", "Ge", "Ge", "Ge", "Ge", "Ge", "Ge", "Ge", "Ge", "Ge", "Ge", "Ge", "Ge", "Ge", "Ge", "Ge", "Ge", "Ge", "Al", "Al", "Ru", "Ru", "Ru", "Ru", "Ru", "Ru", "Ru", "Ru", "Al", "Al", "Al", "Al", "Al", "Al", "Al", "Al", "Ru", "Ru", "Ru", "Ru", "Ru", "Ru", "Ru", "Ru", "Al", "Al", "Al", "Al", "Al", "Al", "Al", "Al", "Ru", "Ru", "Ru", "Ru", "Ru", "Ru", "Ru", "Ru", "Al", "Al", "Al", "Al", "Al", "Al", "Al", "Al"], "cartesian_positions_angstrom": [[-7.524, 0.762, -16.931], [-4.519, 0.762, -16.932], [-10.537, 0.768, -16.925], [-7.523, 3.606, -16.928], [-1.506, 0.768, -16.926], [-4.52, 3.606, -16.928], [-10.538, 3.602, -16.921], [-1.505, 3.602, -16.921], [-6.021, 2.182, -15.467], [-9.022, 5.018, -15.454], [-0.001, 5.023, -15.455], [-3.022, 5.019, -15.454], [-9.034, 2.188, -15.45], [-3.01, 2.189, -15.451], [-0.002, 2.188, -15.424], [-6.021, 5.018, -15.415], [-7.548, 0.787, -13.86], [-4.498, 0.787, -13.859], [-10.52, 0.748, -13.852], [-1.527, 0.749, -13.855], [-7.539, 3.566, -13.832], [-4.509, 3.568, -13.829], [-1.528, 3.633, -13.818], [-10.519, 3.631, -13.816], [-6.025, 5.042, -12.527], [-0.005, 2.184, -12.511], [-6.024, 2.191, -12.415], [-0.006, 5.024, -12.417], [-8.929, 5.006, -12.418], [-3.118, 5.008, -12.414], [-9.094, 2.183, -12.399], [-2.952, 2.184, -12.402], [-6.015, 1.277, -10.105], [0.002, 0.199, -10.088], [-8.095, 5.543, -10.04], [-2.12, 1.554, -10.042], [-9.909, 1.546, -10.042], [-3.932, 5.548, -10.036], [0.001, 4.345, -8.094], [-6.019, 2.757, -8.073], [-10.045, 2.89, -8.005], [-1.993, 2.892, -8.003], [-8.008, 4.208, -8.002], [-4.03, 4.208, -8.002], [-2.007, 1.419, -6.02], [-10.033, 1.419, -6.02], [-6.02, 1.419, -6.02], [0.0, 0.0, -6.02], [-8.027, 0.0, -6.02], [-4.013, 0.0, -6.02], [0.0, 4.257, -4.013], [-8.027, 4.257, -4.013], [-4.013, 4.257, -4.013], [-10.033, 2.838, -4.013], [-6.02, 2.838, -4.013], [-2.007, 2.838, -4.013], [-10.033, 1.419, -2.007], [-6.02, 1.419, -2.007], [-2.007, 1.419, -2.007], [-8.027, 0.0, -2.007], [-4.013, 0.0, -2.007], [0.0, 0.0, -2.007], [-8.027, 4.257, 0.0], [-4.013, 4.257, 0.0], [0.0, 4.257, 0.0], [-6.02, 2.838, 0.0], [-2.007, 2.838, 0.0], [-10.033, 2.838, 0.0], [-6.02, 1.419, 2.007], [-2.007, 1.419, 2.007], [-10.033, 1.419, 2.007], [-4.013, 0.0, 2.007], [0.0, 0.0, 2.007], [-8.027, 0.0, 2.007], [-4.013, 4.257, 4.013], [0.0, 4.257, 4.013], [-8.027, 4.257, 4.013], [-2.007, 2.838, 4.013], [-10.033, 2.838, 4.013], [-6.02, 2.838, 4.013], [-2.007, 1.419, 6.02], [-10.033, 1.419, 6.02], [-6.02, 1.419, 6.02], [0.0, 0.0, 6.02], [-8.027, 0.0, 6.02], [-4.013, 0.0, 6.02], [-0.007, 4.205, 7.995], [-6.029, 2.888, 7.996], [-8.025, 4.314, 8.068], [-2.005, 2.779, 8.068], [-4.003, 4.236, 8.026], [-10.022, 2.857, 8.026], [-7.982, 5.825, 10.05], [-1.96, 1.264, 10.048], [0.053, 5.447, 10.078], [-4.126, -0.015, 10.03], [-10.144, 1.432, 10.028], [-5.972, 1.644, 10.077], [-7.87, 4.974, 12.393], [-1.851, 2.114, 12.393], [-4.743, 4.955, 12.396], [-10.763, 2.135, 12.396], [-7.734, 2.129, 12.519], [-1.715, 4.961, 12.522], [-10.903, 4.955, 12.423], [-4.882, 2.134, 12.424], [-9.311, 3.555, 13.819], [-3.292, 3.532, 13.818], [-3.296, 0.699, 13.865], [-9.317, 0.713, 13.862], [-6.306, 3.599, 13.854], [-12.325, 3.491, 13.853], [-6.298, 0.676, 13.872], [-12.319, 0.738, 13.874], [-4.8, 2.132, 15.414], [-10.821, 4.959, 15.413], [-7.811, 2.132, 15.433], [-1.79, 4.958, 15.434], [-7.812, 4.967, 15.455], [-1.792, 2.124, 15.455], [-4.783, 4.961, 15.464], [-10.803, 2.13, 15.464], [-3.293, 3.542, 16.93], [-9.313, 3.549, 16.93], [-6.303, 3.542, 16.929], [-12.323, 3.549, 16.93], [-6.302, 0.714, 16.93], [-12.322, 0.702, 16.931], [-9.314, 0.706, 16.934], [-3.293, 0.709, 16.935], [-7.805, 4.965, 18.452], [-4.8, 4.964, 18.452], [-1.79, 4.964, 18.453], [-10.82, 4.964, 18.453], [-7.81, 2.127, 18.451], [-4.798, 2.126, 18.453], [-1.785, 2.125, 18.453], [-10.821, 2.126, 18.452], [-6.304, 3.544, 19.968], [-3.294, 3.544, 19.97], [-12.325, 3.544, 19.971], [-9.315, 3.545, 19.967], [-6.304, 0.707, 19.968], [-3.294, 0.707, 19.97], [-12.325, 0.707, 19.971], [-9.315, 0.707, 19.967], [-7.81, 4.963, 21.48], [-4.797, 4.963, 21.484], [-1.791, 4.964, 21.486], [-10.822, 4.963, 21.484], [-7.811, 2.125, 21.48], [-4.801, 2.126, 21.485], [-1.79, 2.126, 21.486], [-10.818, 2.126, 21.485]]}, "structure_relaxed_in_r2scan": {"lattice_angstrom": [[0.0, 5.676, 0.0], [-12.04, 0.0, 0.0], [-1.773, -0.054, 39.975]], "species": ["Ru", "Ru", "Ru", "Ru", "Ru", "Ru", "Ru", "Ru", "Al", "Al", "Al", "Al", "Al", "Al", "Al", "Al", "Ru", "Ru", "Ru", "Ru", "Ru", "Ru", "Ru", "Ru", "Al", "Ge", "Ge", "Ge", "Ge", "Ge", "Ge", "Ge", "Ge", "Ge", "Ge", "Ge", "Ge", "Ge", "Ge", "Ge", "Ge", "Ge", "Ge", "Ge", "Ge", "Ge", "Ge", "Ge", "Ge", "Ge", "Ge", "Ge", "Ge", "Ge", "Ge", "Ge", "Ge", "Ge", "Ge", "Ge", "Ge", "Ge", "Ge", "Ge", "Ge", "Ge", "Ge", "Ge", "Ge", "Ge", "Ge", "Ge", "Ge", "Ge", "Ge", "Ge", "Ge", "Ge", "Ge", "Ge", "Ge", "Ge", "Ge", "Ge", "Ge", "Ge", "Ge", "Ge", "Ge", "Ge", "Ge", "Ge", "Ge", "Ge", "Ge", "Ge", "Ge", "Ge", "Ge", "Ge", "Ge", "Ge", "Ge", "Ge", "Al", "Al", "Ru", "Ru", "Ru", "Ru", "Ru", "Ru", "Ru", "Ru", "Al", "Al", "Al", "Al", "Al", "Al", "Al", "Al", "Ru", "Ru", "Ru", "Ru", "Ru", "Ru", "Ru", "Ru", "Al", "Al", "Al", "Al", "Al", "Al", "Al", "Al", "Ru", "Ru", "Ru", "Ru", "Ru", "Ru", "Ru", "Ru", "Al", "Al", "Al", "Al", "Al", "Al", "Al", "Al"], "cartesian_positions_angstrom": [[-7.531, 0.761, -16.944], [-4.519, 0.761, -16.945], [-10.543, 0.764, -16.939], [-7.528, 3.6, -16.94], [-1.508, 0.764, -16.939], [-4.522, 3.6, -16.94], [-10.546, 3.606, -16.934], [-1.505, 3.605, -16.933], [-6.024, 2.181, -15.456], [-9.023, 5.013, -15.442], [-0.004, 5.022, -15.437], [-3.028, 5.012, -15.441], [-9.058, 2.192, -15.437], [-2.994, 2.192, -15.437], [-0.004, 2.193, -15.397], [-6.026, 5.009, -15.401], [-7.561, 0.789, -13.866], [-4.489, 0.788, -13.862], [-10.513, 0.746, -13.83], [-1.536, 0.744, -13.835], [-7.549, 3.541, -13.793], [-4.503, 3.541, -13.789], [-1.544, 3.663, -13.752], [-10.507, 3.665, -13.749], [-6.027, 5.032, -12.622], [-0.006, 2.194, -12.558], [-6.026, 2.158, -12.402], [-0.007, 5.05, -12.381], [-8.873, 5.012, -12.368], [-3.174, 5.011, -12.367], [-9.116, 2.176, -12.372], [-2.933, 2.175, -12.373], [-6.023, 1.263, -10.102], [-0.004, 0.223, -10.064], [-8.165, 5.562, -10.007], [-2.127, 1.592, -10.018], [-9.918, 1.59, -10.019], [-3.879, 5.564, -10.006], [-0.002, 4.357, -8.081], [-6.021, 2.748, -8.07], [-10.059, 2.906, -7.991], [-1.984, 2.906, -7.99], [-8.013, 4.202, -8.001], [-4.03, 4.202, -8.001], [-2.007, 1.419, -6.02], [-10.033, 1.419, -6.02], [-6.02, 1.419, -6.02], [0.0, 0.0, -6.02], [-8.027, 0.0, -6.02], [-4.013, 0.0, -6.02], [0.0, 4.257, -4.013], [-8.027, 4.257, -4.013], [-4.013, 4.257, -4.013], [-10.033, 2.838, -4.013], [-6.02, 2.838, -4.013], [-2.007, 2.838, -4.013], [-10.033, 1.419, -2.007], [-6.02, 1.419, -2.007], [-2.007, 1.419, -2.007], [-8.027, 0.0, -2.007], [-4.013, 0.0, -2.007], [0.0, 0.0, -2.007], [-8.027, 4.257, 0.0], [-4.013, 4.257, 0.0], [0.0, 4.257, 0.0], [-6.02, 2.838, 0.0], [-2.007, 2.838, 0.0], [-10.033, 2.838, 0.0], [-6.02, 1.419, 2.007], [-2.007, 1.419, 2.007], [-10.033, 1.419, 2.007], [-4.013, 0.0, 2.007], [0.0, 0.0, 2.007], [-8.027, 0.0, 2.007], [-4.013, 4.257, 4.013], [0.0, 4.257, 4.013], [-8.027, 4.257, 4.013], [-2.007, 2.838, 4.013], [-10.033, 2.838, 4.013], [-6.02, 2.838, 4.013], [-2.007, 1.419, 6.02], [-10.033, 1.419, 6.02], [-6.02, 1.419, 6.02], [0.0, 0.0, 6.02], [-8.027, 0.0, 6.02], [-4.013, 0.0, 6.02], [-0.033, 4.208, 7.991], [-6.053, 2.886, 7.991], [-8.044, 4.314, 8.057], [-2.024, 2.781, 8.056], [-4.024, 4.229, 8.019], [-10.043, 2.866, 8.018], [-8.012, 5.819, 10.04], [-1.991, 1.276, 10.04], [0.029, 5.416, 10.088], [-4.178, -0.027, 10.007], [-10.197, 1.447, 10.007], [-5.993, 1.679, 10.089], [-7.845, 4.986, 12.373], [-1.825, 2.11, 12.372], [-4.73, 4.971, 12.364], [-10.747, 2.125, 12.364], [-7.683, 2.136, 12.588], [-1.662, 4.962, 12.587], [-10.92, 4.951, 12.409], [-4.902, 2.146, 12.41], [-9.301, 3.564, 13.755], [-3.28, 3.532, 13.754], [-3.284, 0.705, 13.819], [-9.305, 0.715, 13.82], [-6.285, 3.634, 13.842], [-12.306, 3.463, 13.839], [-6.276, 0.669, 13.883], [-12.296, 0.751, 13.883], [-4.785, 2.14, 15.39], [-10.804, 4.956, 15.39], [-7.801, 2.138, 15.426], [-1.781, 4.958, 15.425], [-7.811, 4.97, 15.452], [-1.79, 2.126, 15.451], [-4.75, 4.963, 15.457], [-10.769, 2.134, 15.457], [-3.282, 3.541, 16.945], [-9.302, 3.555, 16.945], [-6.288, 3.548, 16.94], [-12.308, 3.547, 16.94], [-6.284, 0.715, 16.942], [-12.305, 0.705, 16.941], [-9.304, 0.704, 16.948], [-3.283, 0.716, 16.947], [-7.787, 4.97, 18.465], [-4.789, 4.968, 18.466], [-1.778, 4.968, 18.46], [-10.811, 4.966, 18.466], [-7.799, 2.128, 18.459], [-4.789, 2.129, 18.465], [-1.767, 2.126, 18.465], [-10.811, 2.128, 18.465], [-6.293, 3.545, 19.989], [-3.281, 3.545, 19.988], [-12.314, 3.549, 19.991], [-9.302, 3.55, 19.986], [-6.292, 0.713, 19.988], [-3.283, 0.713, 19.988], [-12.313, 0.708, 19.99], [-9.304, 0.708, 19.986], [-7.798, 4.968, 21.512], [-4.785, 4.967, 21.51], [-1.781, 4.97, 21.511], [-10.81, 4.967, 21.514], [-7.801, 2.126, 21.509], [-4.787, 2.129, 21.517], [-1.777, 2.128, 21.516], [-10.808, 2.129, 21.513]]}}], "notes_on_the_results": {"notes": ["at hole barriers under 0.02 eV the Fermi level is inside r²SCAN's own valence band, whose holes may hold the barrier up", "the search could add or remove atoms at the chemical potentials given, as if from a reservoir, and the interface energy includes what that gained; had the two crystals been their only source, with pure elements left over, the same cells would give 1.26 J/m², or less if those elements reacted in turn"]}, "run_times": ["structure search with the learned potential PET-MAD, 3 runs (110 to 162 atoms): 515 to 725 s each on 16 vCPUs (AMD EPYC).", "r²SCAN relaxation in our DFT code (154 atoms): 179 s on 16 vCPUs (Intel Xeon).", "r²SCAN single point in our DFT code (154 atoms): 1,060 s on 16 vCPUs (Intel Xeon)."]}